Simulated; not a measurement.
{"formula": "Ba2CeBe2As4", "space_group": "C2/m", "property": "band gap", "method": {"name": "HSE06, without phonons or spin–orbit coupling, but for the values that name the coupling", "program": "dft", "known_error": "In our three tests on gaps that end in an empty f level, HSE06 without spin–orbit coupling lay 0 to 1.1 eV above the measured optical gap."}, "notes": ["HSE06's band edges were sought on its k-mesh, at points where the ground state's bands lie at or near their edges, and where its own levels pointed to a narrower gap. So a place that symmetry doesn't fix is usually taken from those bands, and is only rough.", "Coordinates of k are in the reciprocal axes of the conventional cell.", "The remaining notes are on the crystal's structure and ground state.", "r²SCAN leaves the 4f electron of trivalent Ce at the Fermi level, which can make an insulator a metal. A partly filled 4f shell has several states in r²SCAN, and a calculation can end in one that is up to 0.1 eV per atom above the lowest."], "caution": "The crystal's structure or ground state is in some doubt; see the notes after the results.", "values": {"band_gap_eV": 0.91, "gap_type": "indirect", "valence_top_at": "near k = (0, 0.23, 0)", "conduction_bottom_at": "zone-boundary point k = (1, 0, 0)", "least_direct_gap_eV": 1.21, "least_direct_gap_at": "zone-boundary point k = (1, 0, 0)", "band_gap_with_spin_orbit_eV": 0.87}, "structure": {"cell": {"a": 15.269, "b": 4.102, "c": 7.566, "beta": 110.7}, "sites": [["Ba", "4i", 0.1366, 0, 0.5731], ["Ce", "2a", 0, 0, 0], ["Be", "4i", 0.3253, 0, 0.0216], ["As", "4i", 0.2048, 0, 0.1576], ["As", "4i", 0.4758, 0, 0.2434]], "relaxed_in": "r²SCAN+rVV10", "starting_structure": "a calculated one from the Alexandria database"}, "ground_state": {"method": "r²SCAN+rVV10", "program": "dft", "energy_above_hull_meV_per_atom": 29, "band_gap_eV": 0.65, "magnetic_order": "none"}, "notes_on_the_results": {"notes": ["The gap with spin–orbit coupling is HSE06's, less the 0.04 eV that the coupling takes from the gap in r²SCAN on this structure.", "The remaining notes are on the crystal's structure and ground state.", "Its Ce comes out tetravalent, with no moment, which is doubtful in a compound without N, O, F or Cl: in our tests Ce was trivalent in all 30 such compounds that had a gap and a measured structure, though most of their formulas ask for that. So the real crystal, if it exists, may have moments on Ce, and then a narrower gap or none, whatever the method's usual error."]}, "run_times": {"this_property": ["HSE06 single point with band energies (9 atoms, 80 k-points, bands at 4 k-points): 4.5 min on 16 vCPUs (Intel Xeon).", "r²SCAN single point, 2 runs (9 atoms): 15 s (48 k-points) and 22 s (200 k-points) on 4 vCPUs (Intel Xeon).", "r²SCAN single point with band energies (9 atoms, 108 k-points, bands at 179 k-points): 11 s on 16 vCPUs (Intel Xeon).", "r²SCAN single point with band energies, 2 runs (9 atoms, 108 k-points): 16 s (bands at 15 k-points) and 27 s (bands at 35 k-points) on 4 vCPUs (Intel Xeon).", "r²SCAN+SOC single point with band energies (9 atoms, 80 k-points, with a search for the band edges over many further k-points): 61 s on 16 vCPUs (AMD EPYC).", "Together these used 97 vCPU-minutes.", "Of these, the runs added for a study of the band edges with spin–orbit coupling (methods run: r²SCAN, r²SCAN+SOC) used 25 vCPU-minutes.", "A calculation may also rest on runs that weren't added for it."]}}